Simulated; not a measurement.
{"formula": "MgHgSe2", "space_group": "P-4m2", "property": "point defect", "of": {"defect": "Hg on Mg's site"}, "method": {"name": "DD-RSH-CAM supercell at one k-point, with the atoms held where r²SCAN+rVV10 left them after a search in PBEsol, and corrected for its size", "program": "VASP 6.6.1, with our DFT code for the band gap and the permittivities, and pydefect 0.10.1 for the correction"}, "notes": ["Charges from +2 to −2 were calculated, in a supercell of 48 atoms whose images lie 11.3 Å apart. There, at one mean-value k-point, away from Γ, VASP relaxed 16 defect structures with PBEsol, and then, with r²SCAN+rVV10, the best at each charge that the defect held. A relaxation stops, often at its first step in the second functional, once it is predicted to gain under 4 meV more in the first or 8 meV in the second, and that gain is counted. One that runs out of steps may have up to 50 meV left. The size correction (after Kumagai and Oba) uses a static permittivity of 10.6 to 14.7 by axis.", "An electron that might trap itself beside it wasn't sought. This Hg has no valence electron left to give once the defect's charge is 0, so at +2 the further holes are on the host's atoms. Only the nearest neighbours are listed, so longer bonds may be left out.", "The remaining notes are on the crystal's structure and ground state.", "Without spin–orbit coupling, a narrow gap in r²SCAN+rVV10 of a compound of Sb, Te, Hg or Tl can be too wide as well as too narrow."], "caution": "Some of these results are doubtful; see the notes after them.", "values": {"host_band_gap_eV": 1.99, "stable_charges": [2, 0], "further_charges_may_be_stable": true, "transition_levels": [{"charges": "+2/0", "above_valence_band_eV": 0.25, "below_conduction_band_eV": 1.74}]}, "structure": {"cell": {"a": 4.298, "c": 5.941}, "sites": [["Mg", "1a", 0, 0, 0], ["Hg", "1c", 0.5, 0.5, 0.5], ["Se", "2g", 0, 0.5, 0.2355]], "relaxed_in": "r²SCAN+rVV10", "starting_structure": "a guess, made by putting other elements into a structure that a learned potential had relaxed, and scaling its cell"}, "ground_state": {"method": "r²SCAN+rVV10", "program": "our DFT code", "energy_above_hull_meV_per_atom": 37, "magnetic_order": "none"}, "notes_on_the_results": {"notes": ["VASP then ran DD-RSH-CAM on two of the defect's structures and on the perfect cell, with the atoms held. Those are the states that were stable in r²SCAN or might become so, and the hybrid hasn't tested any other charge. The valence-band top is the perfect cell's highest level, moved by r²SCAN's step from its k-point to the true top, and the gap of 2.0 eV is DD-RSH-CAM's by our DFT code. These values leave out spin–orbit coupling, which narrows the ground state's gap by 0.10 eV. DD-RSH-CAM's share of exact exchange falls from 100% at short range to 15% at long range, which is the inverse of the crystal's electronic permittivity, and is half way between at 0.4 Å.", "As the Fermi level rises through the gap, the defect's charge goes from +2 to 0. (+2/0) lies 0.25 eV above the valence-band top and 1.74 eV below the conduction-band bottom. It takes more than one electron at once, and there the charge +1 lies at most 0.25 eV higher (which is what a free hole adds to the charge of 0), so the size of any negative U isn't known. No negative state was found to be stable in the gap.", "Counting from the valence-band top, the study from r²SCAN+rVV10's energies, in HSE06's gap of 1.5 eV, has no level in the gap.", "At a charge of 0, it has 4 Se at 2.67 Å, where Mg had 4 Se at 2.56 Å. At a charge of +2, it has 4 Se at 2.50 to 3.01 Å, where Mg had 4 Se at 2.56 Å, and lies 1.1 Å off the site, and 2 Se atoms have moved 0.8 to 0.9 Å towards the defect's site, and two Se have formed a bond of 2.42 Å.", "That near the valence-band top, and at so high a charge, (+2/0) may not lie in the gap at all, given the error of the correction for the cell's size.", "Another form of this crystal is 2 meV per atom lower, so this one may be unstable to a distortion that this supercell can't hold."], "on_the_method": {"known_error": "This sort of defect wasn't checked systematically, but donors' levels deeper than 0.1 eV were 0.4 eV from measured ones on average, and anion vacancies' 0.2 eV."}}, "run_times": {"this_property": ["Our DFT code, r²SCAN DFPT permittivity and Born charges with their ground state (4 atoms, 192 k-points, 800-point k-mesh for the density and further k-points of its own for the field's response): 47 s on 4 vCPUs (AMD EPYC).", "Our DFT code, RPA@r²SCAN dielectric matrix at one q-point with its ground state (4 atoms, 4 k-points, 985 empty bands, 150 eV screening cutoff): 5 s on 16 vCPUs (AMD EPYC).", "Our DFT code, DD-RSH-CAM single point (4 atoms, 245 k-points): 36 s on 16 vCPUs (Intel Xeon).", "Our DFT code, DD-RSH-CAM's screened stand-in single point with band energies (4 atoms, 245 k-points, bands at 3 k-points): 56 s on 16 vCPUs (Intel Xeon).", "Our DFT code, r²SCAN single point, 2 runs (4 atoms): 6 s (96 k-points) and 11 s (360 k-points) on 4 vCPUs (AMD EPYC).", "Our DFT code, r²SCAN single point with band energies, 2 runs (4 atoms, 96 k-points): 6 s (bands at 3 k-points) and 12 s (bands at 78 k-points) on 4 vCPUs (AMD EPYC).", "Our DFT code, HSE06 single point with band energies (4 atoms, 245 k-points, bands at 3 k-points): 43 s on 16 vCPUs (AMD EPYC).", "Our DFT code, r²SCAN single point with band energies (4 atoms, 245 k-points, bands at 4 k-points): 6 s on 4 vCPUs (AMD EPYC).", "Our DFT code, r²SCAN DFPT Γ-point phonons, permittivity and Born charges with their ground state (4 atoms, 192 k-points, 800-point k-mesh for the density and further k-points of its own for the field's response): 79 s on 4 vCPUs (AMD EPYC).", "Our DFT code, r²SCAN DFPT Γ-point phonons with their ground state (4 atoms, 768 k-points): 23 s on 16 vCPUs (AMD EPYC).", "pydefect, finite-size charge corrections, 14 runs: 2 to 3 s each on 4 vCPUs (AMD EPYC), summing to 32 s.", "Its runs, timed or not, include those on the perfect crystal, and the semilocal search for the defect's structures."]}}